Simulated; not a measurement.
{"formula": "CaSn2Br6", "space_group": "C2/m", "property": "refractive index and optical absorption", "method": {"name": "r²SCAN+rVV10 by independent particles, moved to HSE06's gap, without excitons, local fields, phonons or spin–orbit coupling", "program": "dft", "known_error": "In our tests on 54 crystals with direct gaps over 1.2 eV, it missed the refractive index measured below the gap by 3% on average, while Abbe numbers were about a quarter too high, and absorption near the edge was often only half the measured."}, "notes": ["Local fields would lower the index and the absorption most for light polarised perpendicular to its chains.", "The onsets share the error of HSE06's gap. In our tests on 31 oxides and halides of Zn, Cd, Ga, In, Ge, Sn or Sb, HSE06's gap was nearly always narrower than the measured one, by 0.55 eV on average.", "If this is a halide perovskite, its gap with the coupling is far too narrow: in our tests by 0.5 eV with germanium, and in static cubic cells by 1.1 to 2.1 with tin and 1.5 with lead.", "Coordinates of k are in the reciprocal axes of the conventional cell.", "The remaining notes are on the crystal's structure and ground state.", "The gap of a halide in r²SCAN+rVV10 is typically 25 to 35% too narrow, by our tests."], "caution": "Some of these results are doubtful; see the notes after them.", "structure": {"cell": {"a": 14.457, "b": 4.249, "c": 9.07, "beta": 86.98}, "sites": [["Ca", "2a", 0, 0, 0], ["Sn", "4i", 0.3811, 0, 0.6257], ["Br", "4i", -0.0358, 0, 0.3104], ["Br", "4i", 0.2487, 0, 0.3274], ["Br", "4i", 0.3692, 0, 0.9413]], "relaxed_in": "r²SCAN+rVV10", "starting_structure": "a calculated one from the Alexandria database"}, "values": {"refractive_index_at_long_wavelengths": 2.21, "electronic_permittivity": 4.88, "refractive_index_at_589_nm": 2.33, "refractive_index_at_589_nm_by_polarisation": {"at 22° from c": 2.26, "at 19° from a": 2.35, "along b": 2.37}, "birefringence_at_long_wavelengths": 0.092, "birefringence_at_589_nm": 0.107, "abbe_number": 13, "onset_of_direct_absorption_at_1_per_μm_eV": 3.23, "onset_above_band_gap_eV": 0.04, "onset_of_direct_absorption_at_10_per_μm_eV": 4.01, "direct_absorption_at_589_nm_per_μm": 0, "efficiency_of_an_ideal_solar_cell_0.5_μm_thick_by_direct_absorption_percent": 2.6}, "ground_state": {"method": "r²SCAN+rVV10", "program": "dft", "energy_above_hull_meV_per_atom": 7, "magnetic_order": "none"}, "notes_on_the_results": {"notes": ["Every transition is moved up by 0.45 eV, which makes the least direct gap 3.21 eV, as in HSE06. The band gap in HSE06 is 3.19 eV, and without phonons nothing is absorbed between the two.", "The transition across r²SCAN+rVV10's least direct gap, at the zone-boundary point k = (1, 0, 0.5), is allowed: its Kane energy 2|p|²/m is 1.83 eV, as a mean over polarisations.", "Some polarisation reaches 1 per μm at 3.21 eV, and at 3.87 eV all of them do, a spread of 0.66 eV. The first polarisation lies at 16° from a and the last at 22° from c, 81° apart.", "Up to 10 eV, the mean ε₂, smoothed by 0.1 eV, has a peak of 11 at 5.3 eV.", "Sunlight (AM1.5G) offers 1.1 mA/cm² above the band gap of 3.19 eV, of which a film 500 nm thick on a mirror, with no reflection at its front, absorbs 1.0. With only the radiative loss of a perfect absorber with that gap, a film's efficiency would be 2.6%.", "Spin–orbit coupling, which is left out, narrows the least direct gap by 0.06 eV, and may move the onsets by as much.", "The remaining notes are on the crystal's structure and ground state.", "The crystal's relaxation moved far from the starting structure."]}, "run_times": {"this_property": ["HSE06 single point with band energies (9 atoms, 48 k-points, bands at 1 k-point): 16 s on 16 vCPUs (AMD EPYC).", "r²SCAN+rVV10 single point with independent-particle optics (9 atoms, 60 k-points, 94 bands, k·p interpolation between the k-points): 53 s on 4 vCPUs (Intel Xeon).", "r²SCAN+rVV10 single point with independent-particle optics (9 atoms, 60 k-points, 1 k-point for the optics, 26 empty bands): 29 s on 4 vCPUs (Intel Xeon).", "Together these used 9.7 vCPU-minutes."]}}